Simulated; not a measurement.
{"formula": "Sc4CoPd3", "space_group": "P4/mmm", "property": "magnetocrystalline anisotropy and orbital moments", "method": {"name": "r²SCAN with spin–orbit coupling, in the projected form, by second variation, summed by tetrahedra", "program": "dft", "known_error": "On 20 ferromagnetic metals in our tests, given their measured structures and orders, it had the measured easy direction for 16 and the anisotropy constant within a factor of two for 10, but another order can reverse its sign. r²SCAN has no unique form for spins that can tilt. On 60 random magnets with small cells, in the DFT code but with smearing, older PAW data and coarser k-meshes, the spin–orbit part in its multicollinear form, which we trust less, differed from the projected form's by a median of 21%, and had the other sign for 6. In the projected form, second variation came within 10% of self-consistent runs for 56 of the 58 of those that had both."}, "notes": ["The anisotropy is for 0 K, and includes the dipolar energy. We haven't tested the orbital moments against measurements.", "An element's sites are numbered as they come in the structure.", "The remaining notes are on the crystal's structure and ground state.", "r²SCAN puts the magnetic metals Cr, Fe and Co too low in energy beside many of their compounds, so one that has been made can seem unstable, most of all where that element is among its competing phases.", "r²SCAN can give a metal moments that are too large, or that the real one lacks, and can choose the wrong order."], "caution": "Some of these results are doubtful; see the notes after them.", "values": {"anisotropy_constant_MJ_per_m3": 0.0, "anisotropy_energy_meV_per_magnetic_atom": 0.0, "easy_plane_at_right_angles_to": "c", "direction_is_clear_of_the_k_point_error": false, "orbital_moments_μB": {"spins along c": {"Sc1": -0.005, "Co": 0.048, "Pd2": 0.001}, "spins along a": {"Sc1": -0.004, "Co": 0.053, "Pd2": 0.006}}}, "structure": {"cell": {"a": 3.265, "c": 13.005}, "sites": [["Sc", "2g", 0, 0, 0.1166], ["Sc", "2g", 0, 0, 0.3723], ["Co", "1c", 0.5, 0.5, 0], ["Pd", "1d", 0.5, 0.5, 0.5], ["Pd", "2h", 0.5, 0.5, 0.2487]], "relaxed_in": "r²SCAN", "starting_structure": "a calculated one from the Alexandria database"}, "ground_state": {"method": "r²SCAN", "program": "dft", "energy_above_hull_meV_per_atom": 7, "magnetic_order": "antiferromagnetic"}, "notes_on_the_results": {"notes": ["In the calculated order, spins are parallel out to 11.77 Å, and opposed in all of the Co–Co pairs at 13.01 Å and in none at 13.06 Å. The real crystal's pattern can be another.", "Spin–orbit coupling is added to the collinear state by second variation. In r²SCAN the spin moments within atomic spheres are Sc1 ±0.17, Co ±1.48, Pd2 ±0.04 μB.", "The spins come out lying in the plane at right angles to c. Along c they cost 0.0000 meV per magnetic atom more, so K = 0.0000 MJ/m³, to within about 0.0147 from the k-points and how they are summed. K is too near its error, so which direction is easier isn't settled.", "In meV per magnetic atom, the energy along a less that along c is made of +0.0048 from spin–orbit coupling in second variation with smearing, +0.0050 from removing the smearing and −0.0098 from the dipolar fields between the atoms (without a sample's shape). Half the change in each element's spin–orbit energy is Sc −0.0038, Co −0.0468, Pd +0.0536. That splits what two elements cause together equally between them, and would add up to the first part if second order were exact. The shares leave out what removing the smearing adds, so they are at best a rough guide to which element causes the anisotropy.", "Orbital moments are means over a site's atoms, projected on orthogonalised (Löwdin) atomic orbitals, in second variation, and positive where parallel to the atom's spin.", "The elements' parts nearly cancel, so second variation may be far off a self-consistent result.", "The dipolar part is summed over the spin density of the run without spin–orbit coupling. It leaves out each atom's field on itself, taking an atom to be all the points that lie nearest to it. With touching spheres as the atoms, it would be −0.0095 meV per magnetic atom, in place of −0.0098.", "In its projected form, r²SCAN sees the spin density only along the direction that is being tested, so a tilt of the spins away from that direction has no exchange field.", "The finest k-mesh has 1,296 points. The directions' energies are summed on it by tetrahedra, which have no smearing but converge more slowly with the k-mesh. The density, the spin and orbital moments and the elements' shares have a Gaussian smearing of 0.1 eV. The PAW data and the cutoff, of 561 eV, are the defaults of the DFT code."]}, "run_times": {"this_property": ["r²SCAN single point (16 atoms, 162 k-points, spin-polarised): 42 s on 8 vCPUs (Intel Xeon).", "NumPy and SciPy, dipolar sum over the spin density: 9 s on 8 vCPUs (Intel Xeon).", "r²SCAN single point with force-theorem magnetic anisotropy, continued from the converged state, 2 runs (16 atoms, 162 k-points, spin-polarised): 88 s and 4.7 min (1,296-point k-mesh for the non-self-consistent bands) on 8 vCPUs (Intel Xeon).", "Together these used 56 vCPU-minutes."]}}